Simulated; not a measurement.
{"formula": "Fe3Si", "space_group": "P6_3/mmc", "property": "magnetic moments under pressure", "method": {"name": "r²SCAN, from cells of slightly less and more volume with the shape and atoms relaxed, at 0 K", "program": "dft", "known_error": "In our tests of r²SCAN on three strongly magnetic metals, the net moment's fall with pressure was within 12% of the measured one in two of them, but three times too small in YFe₂, and in 29 crystals whose d ln m/d ln V was 1 or more, another meta-GGA found no magnetic order in half, and typically differed by a factor of two in the rest."}, "notes": ["The remaining notes are on the crystal's structure and ground state.", "r²SCAN puts the magnetic metals Cr, Fe and Co too low in energy beside many of their compounds, so one that has been made can seem unstable, most of all where that element is among its competing phases.", "r²SCAN can give a metal moments that are too large, or that the real one lacks, and can choose the wrong order."], "caution": "The crystal's structure or ground state is in some doubt; see the notes after the results.", "values": {"log_moment_slope_with_log_volume": 1.1, "hydrostatic_bulk_modulus_GPa": 162}, "structure": {"cell": {"a": 5.047, "c": 4.154}, "sites": [["Fe", "6h", 0.8352, 0.6704, 0.25], ["Si", "2c", "1/3", "2/3", 0.25]], "relaxed_in": "r²SCAN", "starting_structure": "a calculated one from the Open Quantum Materials Database"}, "ground_state": {"method": "r²SCAN", "program": "dft", "energy_above_hull_meV_per_atom": 60, "magnetic_order": "ferromagnetic"}, "notes_on_the_results": {"notes": ["With 2% less and more volume (steps of 0.02 in ln V), and the shape and atoms relaxed, in the same magnetic order, the pressure changes by +3.36 and −3.12 GPa, which is a bulk modulus of 162 GPa. Each 1% of volume changes a by 0.37% and c by 0.27%.", "The integral of the spin density's size, which is 2.00 μB per atom, changes by −2.28% when squeezed and by +2.12% when stretched, so d ln m/d ln V is 1.10. The net moment changes by −0.163 and +0.149 μB per formula unit.", "The remaining notes are on the crystal's structure and ground state.", "The search of magnetic orders also led to another form, with space group Cmcm and 11.51 Å³ per atom, which is 26 meV per atom lower.", "The crystal lies 60 meV per atom above another structure of this formula, one from our own calculations in space group Pm-3n.", "Another structure of this formula, a measured one (COD 9015475) in space group Fm-3m, lies 44 meV per atom below the crystal."]}, "run_times": {"this_property": ["r²SCAN relaxation in a fixed cell, 5 runs (8 atoms, 1,200 k-points, spin-polarised): from 6 s (1 step) to 17 s (3 steps) on 16 vCPUs (AMD EPYC), summing to 62 s."]}}